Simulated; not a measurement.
{"formula": "GaTe0.636S0.364", "space_group": "P6_3/mmc", "property": "random alloy", "of": {"alloy": "GaTe1-xSx", "x": 0.364}, "method": {"name": "r²SCAN+rVV10 on a special quasirandom cell of 88 atoms, at 0 K and without the entropy of mixing; the gap is HSE06's without spin–orbit coupling, self-consistent on one k-point, plus what a dense mesh adds in the end members, and with degenerate band edges averaged", "program": "The DFT code, and icet 4.0 for the arrangement", "known_error": "In our tests on 150 semiconductors to which it gave 1 to 4 eV, HSE06 missed the measured gap by 0.3 eV on average, and was up to about 1 eV too narrow in ionic ones; in 15 alloys, mostly of tetrahedral semiconductors, its bowing was 0.2 eV off on average."}, "notes": ["The distances are means over each shared site's 3 nearest atoms.", "The formation energy is relative to α-Ga, trigonal Te and orthorhombic S₈."], "caution": "Some of these results are doubtful; see the notes after them.", "structure": {"cell": {"a": 3.887, "c": 16.836}, "sites": [["Ga", "4f", "1/3", "2/3", 0.1779], [{"Te": 0.636, "S": 0.364}, "4f", "1/3", "2/3", 0.6072]], "relaxed_in": "r²SCAN+rVV10", "starting_structure": "one between the relaxed GaTe and GaS, both begun in the structure of GaTe, which is a calculated one from the Materials Project"}, "values": {"band_gap_eV": 1.52, "band_gap_with_spin_orbit_eV": 1.46, "gap_type": "indirect", "valence_top_at": "Γ", "conduction_bottom_at": "M", "least_direct_gap_eV": 1.7, "bowing_at_this_x_eV": -0.43, "end_members_gaps_in_this_structure_eV": {"GaTe": 0.89, "GaS": 2.33}, "mixing_energy_meV_per_atom": 31.9, "interaction_parameter_eV_per_shared_site": 0.276, "formation_energy_eV_per_atom": -0.512, "density_g_per_cm3": 4.9, "volume_Å3_per_atom": 27.53, "volume_above_vegards_law_percent": 2.0, "mean_nearest_neighbour_distances_Å": {"Ga–Te": 2.65, "Ga–S": 2.37}}, "ground_state": {"method": "r²SCAN+rVV10", "program": "dft", "energy_above_hull_meV_per_atom": 34}, "notes_on_the_results": {"notes": ["The gap lies 0.1 eV above the line between the end members', and may be too wide by about as much, since so small a cell lacks the larger clusters that would narrow it. The bowing is in the same doubt.", "The gap with spin–orbit coupling is HSE06's, less the 0.06 eV that the coupling takes from r²SCAN+rVV10's gap in this cell.", "The structure is the supercell's average, in GaTe's symmetry, and the atoms lie up to 0.36 Å from its sites. A learned potential took the relaxation's first steps, and DFT finished it."]}, "run_times": {"this_property": ["r²SCAN+rVV10 single point, 2 runs (8 atoms, 72 k-points): 8 s and 11 s (spin-polarised) on 4 vCPUs (AMD EPYC).", "r²SCAN+rVV10 relaxation (8 atoms, 98 k-points, 7 steps): 13 s on 4 vCPUs (AMD EPYC).", "r²SCAN+rVV10 relaxation (8 atoms, 243 k-points, 5 steps): 6 s on 16 vCPUs (AMD EPYC).", "r²SCAN+rVV10 single point with band energies (8 atoms, 128 k-points, bands at 79 k-points): 7 s on 16 vCPUs (AMD EPYC).", "r²SCAN+rVV10 single point with band energies, 2 runs (8 atoms, 128 k-points): 10 s (bands at 10 k-points) and 12 s (bands at 18 k-points) on 4 vCPUs (AMD EPYC).", "r²SCAN+rVV10+SOC single point with band energies (8 atoms, 72 k-points, bands at 9 k-points): 7 s on 16 vCPUs (AMD EPYC).", "The learned potential PET-MAD, first guess at the structure, which DFT may not use (8 atoms): 18 s on 4 vCPUs (Intel Xeon).", "r²SCAN+rVV10 single point, 3 runs (8 atoms): from 13 s to 17 s (both of those: 88 k-points) on 4 vCPUs, summing to 47 s.", "r²SCAN+rVV10 relaxation (8 atoms, 98 k-points, 7 steps): 22 s on 4 vCPUs (Intel Xeon).", "r²SCAN+rVV10 relaxation, 2 runs: 8 s (8 atoms, 363 k-points, 4 steps) and 7.9 min (88 atoms, 2×2×2 k-mesh, 8 steps) on 16 vCPUs (Intel Xeon).", "r²SCAN+rVV10 single point with band energies, 4 runs (8 atoms): from 6 s (11 k-points, bands at 3 k-points) to 12 s (98 k-points, bands at 53 k-points) on 4 vCPUs, summing to 37 s.", "r²SCAN+rVV10 single point with band energies (88 atoms, 1 k-point, bands at 4 k-points): 30 s on 16 vCPUs (Intel Xeon).", "The learned potential PET-MAD, relaxations of the shaken end members, with the choice of their supercell (88 atoms): 27 s on 4 vCPUs (Intel Xeon).", "HSE06 single point with band energies, 4 runs (8 atoms, bands at 3 k-points): from 13 s (11 k-points) to 44 s (98 k-points) on 16 vCPUs, summing to 1.8 min.", "icet and the learned potential PET-MAD, search for a special quasirandom structure, and its relaxation to start DFT from (88 atoms): 37 s on 4 vCPUs (Intel Xeon).", "r²SCAN+rVV10+SOC single point with band energies, 2 runs (8 atoms, 11 k-points, bands at 3 k-points): 14 to 19 s each on 4 vCPUs.", "r²SCAN+rVV10+SOC single point with band energies (88 atoms, 1 k-point, bands at 2 k-points): 3.2 min on 16 vCPUs (Intel Xeon).", "HSE06 single point with unfolded bands (88 atoms, 1 k-point, bands at 2 k-points): 28 min on 32 vCPUs (Intel Xeon).", "Together these used 19 vCPU-hours.", "Of these, the runs added for a random alloy's supercell (methods run: r²SCAN+rVV10, a learned potential, HSE06, r²SCAN+rVV10+SOC) used 19 vCPU-hours.", "A calculation may also rest on runs that weren't added for it.", "Its runs, timed or not, include those on its pure end members."]}}